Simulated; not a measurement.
{"formula": "Mg3Pd3In", "space_group": "R-3m", "property": "electric field gradients and quadrupole couplings", "method": {"name": "r²SCAN", "program": "our DFT code", "known_error": "In our tests on 74 crystals, 83 quadrupole couplings of various elements lay typically 10% from the measured ones, and within 25% four times in five, though small ones can be far off."}, "notes": ["The gradients are for atoms at rest. Vzz is the tensor's principal value of largest size. A coupling is the size of eQVzz/h, for the isotope's tabulated quadrupole moment Q (Stone, IAEA, INDC(NDS)-0833, 2021).", "Spin–orbit coupling is left out, which can move the gradients at and beside In. In our tests it moved some heavy elements' by next to nothing, and Bi's in Bi₂Se₃ by over half.", "The gradient at Pd is what is left of large parts that cancel. In our repeats of gradients over 0.3 × 10²¹ V/m² that passed our other checks, our DFT code's and VASP's sizes differed by over a quarter at 3 of 36 sites of Pd and 12 of 55 of Pt."], "caution": "Some of these results are doubtful; see the notes after them.", "values": {"sites": {"Mg": {"Vzz_1e21_V_per_m2": 2.23, "asymmetry": 0.07, "isotope": "25Mg", "quadrupole_coupling_size_MHz": 10.7, "highest_NQR_line_MHz": 3.21}, "Pd": {"Vzz_1e21_V_per_m2": 7.86, "asymmetry": 0.16, "isotope": "105Pd", "quadrupole_coupling_size_MHz": 125, "highest_NQR_line_MHz": 37.4}, "In": {"Vzz_1e21_V_per_m2": 13.7, "asymmetry": 0.0, "Vzz_axis": "along c", "isotope": "115In", "quadrupole_coupling_size_MHz": 255, "highest_NQR_line_MHz": 42.5}}}, "structure": {"cell": {"a": 8.96, "c": 5.482}, "sites": [["Mg", "9d", 0.5, 0, 0.5], ["Pd", "9e", 0.5, 0, 0], ["In", "3b", 0, 0, 0.5]], "relaxed_in": "r²SCAN", "starting_structure": "a calculated one from the Alexandria database"}, "ground_state": {"method": "r²SCAN", "program": "our DFT code", "energy_above_hull_meV_per_atom": 32, "magnetic_order": "none"}, "notes_on_the_results": {"notes": ["By Löwdin's projections, In's p orbital along the axis of Vzz holds 0.91 electrons, and the two across it 0.98 each on average. These counts move charge from anions to cations, so they compare only between sites with like neighbours, and to about 0.03 electron. In our tests an imbalance of under 0.2 electron followed the gradient poorly.", "At Mg and Pd, a coarser mesh of k-points may change the gradient by up to a quarter, or by 0.04 × 10²¹ V/m² where it is small."]}, "run_times": {"this_property": ["Our DFT code, r²SCAN single point with electric field gradients (7 atoms, 15×15×15 k-mesh): 13 s on 16 vCPUs (AMD EPYC).", "Our DFT code, r²SCAN single point with electric field gradients (7 atoms, 1,372 k-points): 25 s on 4 vCPUs (AMD EPYC).", "Our DFT code, r²SCAN single point (7 atoms, 9×9×9 k-mesh): 16 s on 4 vCPUs (AMD EPYC).", "Together these used 6.2 vCPU-minutes."]}}